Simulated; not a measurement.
{"formula": "K2Na2Sb2F10·3H2O", "space_group": "Cmcm", "property": "relaxed structure and formation energy", "method": {"name": "r²SCAN", "program": "dft", "known_error": "On oxides and halides in our tests, it missed measured formation enthalpies by 0.07 eV per atom and volumes by 1% on average. Its competing phases and elements may have used any of our builds. Put on one zero, their energies agreed within 0.13 meV per atom in nine of ten, but about one magnetic run in fifty ended in another state."}, "notes": ["The values with spin–orbit coupling rest on a further run, with no atom moved. All the others leave it out.", "The hull is built from a list of measured and predicted phases of these elements, in the same method. Most of those were relaxed by a learned potential and then loosely by DFT, which in a few left the potential's cell as it was.", "The formation energy leaves out zero-point energy, which matters with so much hydrogen.", "A label such as O1 counts that element's sites, in the structure's order.", "The gap in r²SCAN is typically 20 to 30% too narrow, by our tests."], "structure": {"cell": {"a": 8.488, "b": 8.591, "c": 17.303}, "sites": [["K", "8e", 0.2379, 0, 0], ["Na", "8f", 0, 0.2598, 0.1164], ["Sb", "8f", 0, 0.259, 0.6319], ["O", "4c", 0, 0.3223, 0.25], ["O", "8g", 0.2376, 0.0152, 0.25], ["H", "8g", 0.0923, 0.3907, 0.25], ["H", "16h", 0.169, 0.0268, 0.2056], ["F", "8f", 0, 0.0055, 0.6282], ["F", "8f", 0, 0.2149, 0.5185], ["F", "8f", 0, 0.4826, 0.5893], ["F", "16h", 0.2384, 0.2527, 0.6033]], "relaxed_in": "r²SCAN", "before_relaxation": {"source": "a measured one from the Crystallography Open Database", "space_group": "P2_1/m", "cell": {"a": 6.037, "b": 17.481, "c": 6.038, "beta": 90.24}, "sites": [["K", "4f", 0.241, 0, 0.2408], ["Na", "4f", 0.2572, 0.6148, 0.7427], ["Sb", "4f", 0.2561, 0.1313, 0.744], ["O", "2e", 0.2303, 0.25, 0.2547], ["O", "2e", 0.6879, 0.25, 0.313], ["O", "2e", 0.746, 0.25, 0.7718], ["H", "2e", 0.593, 0.25, 0.226], ["H", "2e", 0.709, 0.25, 0.447], ["H", "4f", 0.195, 0.212, 0.215], ["H", "4f", 0.237, 0.714, 0.133], ["F", "4f", 0.0086, 0.1218, 0.9913], ["F", "4f", 0.0168, 0.1042, 0.5081], ["F", "4f", 0.2237, 0.0192, 0.777], ["F", "4f", 0.4828, 0.0927, 0.5172], ["F", "4f", 0.492, 0.1044, 0.983]]}}, "values": {"formation_energy_eV_per_atom": -2.173, "energy_above_hull_meV_per_atom": 0, "cohesive_energy_eV_per_atom": 3.78, "band_gap_eV": 5.23, "gap_is_direct": false, "least_direct_gap_eV": 5.3, "density_g_per_cm3": 3.22, "volume_Å3_per_atom": 12.62, "magnetic_order": "none", "formation_energy_with_spin_orbit_eV_per_atom": -2.169, "band_gap_with_spin_orbit_eV": 5.2, "least_direct_gap_with_spin_orbit_eV": 5.26, "dimensions_of_bonding": 3, "is_polar": false, "nearest_neighbours_Å": {"O–H": 0.97, "H–F": 1.98, "Sb–F": 2.0, "Na–F": 2.23, "K–F": 2.71}, "neighbours": {"K": "10 F at 2.71 to 3.00 Å [2 more F at 3.32 Å]", "Na": "5 F at 2.23 to 2.37 Å and 1 O at 2.37 Å [NaF₅O octahedron, angles 84 to 98°]", "Sb": "5 F at 2.00 to 2.18 Å", "O1": "2 H at 0.98 Å (106° apart) and 2 Na at 2.37 Å (Na–O–Na 154°)", "O2": "2 H at 0.97 Å (105° apart)", "H1": "1 O at 0.98 Å, facing 1 O at 1.80 Å (O–H···O 180°)", "H2": "1 O at 0.97 Å, facing 1 F at 1.98 Å (O–H···F 163°)", "F1": "2 H at 1.98 Å (bonded to other atoms), 1 Sb at 2.18 Å, 1 Na at 2.29 Å and 2 K at 3.00 Å", "F2, F3 and F4": "1 Sb at 2.00 to 2.08 Å, 1 Na at 2.23 to 2.37 Å and 2 K at 2.71 to 2.81 Å"}, "shortest_distances_of_other_pairs_Å": {"K–Na": 3.62, "K–Sb": 3.77}, "lowest_mixture_of_other_formulas": [{"formula": "H2O", "space_group": "Cmc2_1", "share_of_atoms": 0.36, "formation_energy_eV_per_atom": -1.045, "structure_is_from": "the Materials Project"}, {"formula": "K2SbF5", "space_group": "Cmcm", "share_of_atoms": 0.32, "formation_energy_eV_per_atom": -2.828, "structure_is_from": "the Materials Project"}, {"formula": "Na2SbF5", "space_group": "P2_12_12_1", "share_of_atoms": 0.32, "formation_energy_eV_per_atom": -2.776, "structure_is_from": "the Materials Project"}], "energy_above_that_mixture_meV_per_atom": -4}, "measured": ["The calculation began from the structure of COD 1533398 (Zhurnal Strukturnoi Khimii 43, 472, 2002).", "Measured on K2Na2Sb2H6O3F10 (P21/m): volume 12.74 Å³/atom (diffraction)."], "notes_on_the_results": {"notes": ["DFT reaches this structure both by itself and after a learned potential has taken the relaxation's first steps. No distortion of lower symmetry was looked for, except any that an order of spins or orbitals brings, so the crystal may be unstable against one.", "The crystal's relaxation began in space group P2_1/m with 50 atoms in the primitive cell, and ended within 0.03 Å of the higher symmetry of space group Cmcm.", "Through its 1 O and 5 F, Na shares corners with 1 Na (Na–O–Na 154°) and 5 Sb. Through its 5 F, Sb shares corners with 5 Na. That count leaves out K.", "The formation energy is relative to bcc K, bcc Na, rhombohedral Sb, O₂ molecules, H₂ molecules and F₂ molecules.", "No other structure of this formula was found to lie lower.", "No moments survive from a start with parallel spins.", "The band gap is indirect, from the zone-boundary point k = (0, 1, 0) to the zone-boundary point k = (0.5, 0.5, 0). The least direct gap lies at the zone-boundary point k = (0.5, 0.5, 0). Here k is in the reciprocal axes of the conventional cell."]}, "run_times": {"relaxation_and_ground_state": ["The learned potential PET-MAD, first guess at the structure, which DFT may not use (50 atoms): 21 s on 4 vCPUs (AMD EPYC).", "r²SCAN single point, 2 runs (50 atoms, 16 k-points, spin-polarised): 15 to 21 s each on 16 vCPUs (AMD EPYC).", "r²SCAN single point (50 atoms, 12 k-points): 18 s on 4 vCPUs (AMD EPYC).", "r²SCAN relaxation, 4 runs (50 atoms): from 14 s (12 k-points, 3 steps) to 32 s (12 k-points, 9 steps) on 16 vCPUs, summing to 1.8 min.", "r²SCAN single point with band energies, 3 runs (50 atoms, 16 k-points): from 14 s (bands at 20 k-points) to 36 s (bands at 64 k-points) on 16 vCPUs (AMD EPYC), summing to 82 s.", "r²SCAN+SOC single point with band energies (50 atoms, 12 k-points, bands at 13 k-points): 36 s on 16 vCPUs (AMD EPYC).", "Together these used 72 vCPU-minutes."]}}